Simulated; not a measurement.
{"formula": "Pd2AlSn4", "space_group": "R-3m", "property": "Mössbauer parameters", "of": {"nucleus": "119Sn"}, "method": {"name": "r²SCAN", "program": "dft", "known_error": "In our tests its isomer shifts missed 27 measured ones by 0.12 mm/s on average, and its splittings were typically a quarter off, and too large for tin(II)."}, "notes": ["The parameters are for atoms at rest. Velocities are for the γ ray of 23.87 keV. The splitting has the sign of eQVzz, for the excited level's tabulated quadrupole moment Q of −132 mb (Stone, IAEA, INDC(NDS)-0833, 2021). A site's number counts its element's sites in the structure's order.", "The isomer shift is against CaSnO₃ or SnO₂, from the density at the nucleus by a straight line that is fitted to the measured shifts of 27 sites. How well it ranks similar crystals hasn't been tested.", "Spin–orbit coupling is left out, which can move the gradients at and beside Sn. In our tests it moved some heavy elements' by next to nothing, and Bi's in Bi₂Se₃ by over half.", "The remaining notes are on the crystal's structure and ground state.", "r²SCAN puts grey tin, the reference for Sn, about 0.1 eV per atom too far below white tin, the metal (against the real difference in Mehl et al., arXiv:2010.07168). So a metal's formation energy can be about 0.1 eV too high for each Sn atom, as our fit to measured intermetallics also finds, with a wide scatter. That changes its energy above the hull only where elemental Sn is a competing phase."], "structure": {"cell": {"a": 4.483, "c": 26.512}, "sites": [["Pd", "6c", 0, 0, 0.0954], ["Al", "3a", 0, 0, 0], ["Sn", "6c", 0, 0, 0.202], ["Sn", "6c", 0, 0, 0.3855]], "relaxed_in": "r²SCAN", "starting_structure": "a calculated one from the Alexandria database"}, "values": {"sites": {"Sn1": {"isomer_shift_mm_per_s": 2.12, "quadrupole_splitting_mm_per_s": -0.14, "Vzz_1e21_V_per_m2": 1.7, "asymmetry": 0, "Vzz_axis": "along c (towards a neighbouring Pd)"}, "Sn2": {"isomer_shift_mm_per_s": 2.22, "quadrupole_splitting_mm_per_s": -0.29, "Vzz_1e21_V_per_m2": 3.51, "asymmetry": 0, "Vzz_axis": "along c"}}, "mean_isomer_shift_mm_per_s": 2.17}, "ground_state": {"method": "r²SCAN", "program": "dft", "energy_above_hull_meV_per_atom": 100, "magnetic_order": "none"}, "notes_on_the_results": {"notes": ["By Löwdin's projections, Sn1's valence shell holds 1.47 s and 2.51 p electrons, of which the p orbital along the axis of Vzz holds 0.83 electrons, and the two across it 0.84 each on average; Sn2's valence shell holds 1.44 s and 2.54 p electrons, of which the p orbital along the axis of Vzz holds 0.84 electrons, and the two across it 0.85 each on average. These counts move charge from anions to cations, so they compare only between sites with like neighbours, and to about 0.03 electron. In our tests an imbalance of under 0.2 electron followed the gradient poorly. In a few test crystals an s electron was worth about +3.6 mm/s of shift, and a p electron −0.4."]}, "run_times": {"this_property": ["r²SCAN single point with electric field gradients (7 atoms, 2,916 k-points): 11 s on 16 vCPUs (AMD EPYC).", "r²SCAN single point with electric field gradients (7 atoms, 1,372 k-points): 23 s on 4 vCPUs (AMD EPYC).", "r²SCAN single point (7 atoms, 722 k-points): 27 s on 4 vCPUs (Intel Xeon).", "Together these used 6.3 vCPU-minutes."]}}